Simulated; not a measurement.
{"formula": "BaAg2SiSeS3", "space_group": "P1", "property": "Seebeck coefficient against doping and temperature", "of": {"carriers": "electrons"}, "method": {"name": "Boltzmann equation at a constant relaxation time, on HSE06's bands with spin–orbit coupling, as our own script fitted them to its levels and r²SCAN's", "program": "The DFT code and BoltzTraP2 26.3.1", "known_error": "In our only tests with gaps over 1 eV in r²SCAN, on three oxides and TiCoSb, whose gaps reach 2.2 eV, it fell short of all 14 measured coefficients, typically by a third."}, "notes": ["BoltzTraP2 interpolated the bands from 375 k-points that symmetry leaves distinct, and misses further points near the edges by about 1 meV.", "Each mass is that of one parabolic band with as many electrons and the same conductivity or Seebeck coefficient.", "The values without an axis are for grains of all orientations side by side. In so low a symmetry the axes are the conductivity's principal ones, which are found anew at each doping and temperature.", "While one sign of carrier conducts, the coefficient depends on how the relaxation time changes with energy, and not on its length. The second set of values has scattering in proportion to the density of states, which in doped crystals missed measurements by more, nearly always falling short, and sometimes had the wrong sign.", "Doping only moves the Fermi level in the static crystal's bands, which is crude at 10²¹ per cm³. Phonon drag and polarons are left out, and whether the crystal can be so doped or so heated isn't calculated.", "The remaining notes are on the crystal's structure and ground state.", "r²SCAN puts Cu's and Ag's filled d levels too high, so such a compound's gap is typically 0.6 to 1.1 eV too narrow, and can close."], "caution": "Some of these results are doubtful; see the notes after them.", "values": {"net_doping_per_cm3": [1e+18, 1e+19, 1e+20, 1e+21], "seebeck_coefficient_microvolt_per_K": {"300 K": [-328, -148, -45, null], "600 K": [-422, -232, -94, null], "900 K": [-489, -295, -139, null]}, "seebeck_coefficient_with_scattering_by_density_of_states_microvolt_per_K": {"300 K": [-277, -107, -3, null], "600 K": [-364, -175, -23, null], "900 K": [-415, -221, -52, null]}, "seebeck_coefficient_by_axis_microvolt_per_K": {"best conducting": {"300 K": [-329, -148, -44, null], "600 K": [-422, -232, -90, null], "900 K": [-486, -292, -132, null]}, "second": {"300 K": [-328, -148, -45, null], "600 K": [-422, -232, -94, null], "900 K": [-489, -296, -142, null]}, "third": {"300 K": [-326, -146, -47, null], "600 K": [-422, -232, -102, null], "900 K": [-493, -301, -150, null]}}, "conductivity_over_relaxation_time_1e18_per_ohm_m_s": {"300 K": [0.1, 1.0, 8.6, null], "600 K": [0.097, 0.95, 8.2, null], "900 K": [0.088, 0.87, 7.5, null]}, "conductivity_over_relaxation_time_by_axis_1e18_per_ohm_m_s": {"best conducting": {"300 K": [0.14, 1.4, 12, null], "600 K": [0.13, 1.3, 11, null], "900 K": [0.12, 1.2, 9.8, null]}, "second": {"300 K": [0.1, 1.0, 8.6, null], "600 K": [0.097, 0.96, 8.2, null], "900 K": [0.089, 0.87, 7.5, null]}, "third": {"300 K": [0.068, 0.66, 5.5, null], "600 K": [0.063, 0.62, 5.4, null], "900 K": [0.058, 0.57, 5.0, null]}}, "undoped_seebeck_coefficient_microvolt_per_K": {"900 K": -234}, "undoped_seebeck_coefficient_with_scattering_by_density_of_states_microvolt_per_K": {"900 K": -522}, "undoped_seebeck_coefficient_by_axis_microvolt_per_K": {"best conducting": {"900 K": -289}, "second": {"900 K": -182}, "third": {"900 K": -208}}, "undoped_conductivity_over_relaxation_time_1e18_per_ohm_m_s": {"900 K": 4.5e-05}, "undoped_conductivity_over_relaxation_time_by_axis_1e18_per_ohm_m_s": {"best conducting": {"900 K": 5.8e-05}, "second": {"900 K": 4.7e-05}, "third": {"900 K": 3e-05}}, "undoped_carriers_of_each_sign_per_cm3": {"900 K": 310000000000000.0}, "fermi_level_above_the_conduction_band_bottom_eV": {"300 K": [-0.03, 0.05, 0.25, null], "600 K": [-0.12, 0.01, 0.23, null], "900 K": [-0.24, -0.05, 0.2, null]}, "conductivity_mass_in_electron_masses": {"300 K": [0.27, 0.28, 0.33, null], "600 K": [0.29, 0.3, 0.34, null], "900 K": [0.32, 0.32, 0.38, null]}, "seebeck_mass_in_electron_masses": {"300 K": [0.27, 0.28, 0.33, null], "600 K": [0.29, 0.29, 0.36, null], "900 K": [0.32, 0.33, 0.4, null]}, "highest_power_factor_over_relaxation_time_1e10_W_per_m_K2_s": {"300 K": 2.5, "600 K": 8.4, "900 K": 16}, "doping_at_that_power_factor_per_cm3": {"300 K": 3e+20, "600 K": 3e+20, "900 K": 3e+20}, "seebeck_coefficient_at_that_power_factor_microvolt_per_K": {"300 K": -37, "600 K": -68, "900 K": -99}, "with_a_coefficient_of_at_least_100_microvolt_per_K": {"highest_power_factor_over_relaxation_time_1e10_W_per_m_K2_s": {"300 K": 2.2, "600 K": 7.1, "900 K": 16}, "doping_at_that_power_factor_per_cm3": {"300 K": 1e+19, "600 K": 8e+19, "900 K": 3e+20}, "seebeck_coefficient_at_that_power_factor_microvolt_per_K": {"300 K": -130, "600 K": -101, "900 K": -100}}, "gap_of_these_bands_eV": 1.78}, "structure": {"cell": {"a": 6.281, "b": 6.321, "c": 6.324, "alpha": 112.42, "beta": 115.09, "gamma": 100.22}, "sites": [["Ag", "1a", 0, 0, 0], ["Ag", "1a", 0.4065, 0.3794, 0.0031], ["Ba", "1a", 0.1975, 0.6912, 0.4895], ["Si", "1a", 0.7175, 0.2086, 0.5144], ["Se", "1a", 0.3735, 0.8588, 0.1276], ["S", "1a", 0.0491, 0.1761, 0.514], ["S", "1a", 0.6756, 0.5319, 0.5027], ["S", "1a", 0.7337, 0.2253, 0.8648]], "relaxed_in": "r²SCAN", "starting_structure": "a calculated one from the Open Quantum Materials Database"}, "ground_state": {"method": "r²SCAN", "program": "dft", "energy_above_hull_meV_per_atom": 6, "magnetic_order": "none"}, "notes_on_the_results": {"notes": ["The bands are r²SCAN's, corrected by a fit to HSE06's own levels at 50 k-points. Near the edges the fit misses a point that is left out of it by about 1 meV, on average.", "The bands have a gap of 1.78 eV, against a gap of 1.23 eV in r²SCAN with spin–orbit coupling.", "Within 0.3 eV of their bottom, the conduction bands have minima at Γ (one valley) and at the zone-boundary point k = (0.5, 0.5, −0.5) (one valley, 0.29 eV higher). Here k is in the reciprocal axes of the conventional cell. Valleys with a barrier of under 15 meV between them count as one.", "The undoped values hang on the gap, and the coefficient above all on the assumption that electrons and holes have the same relaxation time. At 900 K they hold only for a perfect crystal, since a real one's defects can outnumber so few carriers. At 900 K the coefficient can be tens of μV/K off, since the sums count no state over 18 kT from the Fermi level. At 300 and 600 K the gap is too wide for the sums to give them.", "A null Seebeck coefficient at one doping is where the Fermi level would lie over 0.5 eV beyond the gap, which wasn't calculated.", "The highest power factor is sought among the dopings of 10¹⁷ to 10²¹ per cm³ that give the coefficient the carriers' own sign, and leave the Fermi level within 0.5 eV of the gap. At 300, 600 and 900 K its coefficient is under 100 μV/K in size, so the carriers' own conduction of heat would leave a poor thermoelectric."]}, "run_times": {"this_property": ["r²SCAN+SOC single point with band energies, 4 runs (8 atoms, 4×4×4 k-mesh): from 19 s (bands at 14 k-points) to 89 s (bands at 160 k-points) on 16 vCPUs (Intel Xeon), summing to 3.4 min.", "Gaussian-process model of a hybrid's correction to the bands, 3 runs: 1 s each on 4 vCPUs (AMD EPYC), summing to 3 s.", "HSE06+SOC single point with band energies, 2 runs (8 atoms, 3×3×3 k-mesh, light settings): 3.1 min (bands at 20 k-points) and 4.5 min (bands at 16 k-points) on 16 vCPUs (Intel Xeon).", "BoltzTraP2, band interpolation and Boltzmann transport (8 atoms, 6 bands, 375 irreducible k-points): 6 s on 4 vCPUs (AMD EPYC).", "BoltzTraP2, band interpolation and search for valleys (8 atoms, 6 bands, 375 irreducible k-points): 5 s on 4 vCPUs (AMD EPYC).", "Together these used 2.9 vCPU-hours."]}}